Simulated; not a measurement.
{"formula": "FeO(O2)(SO4)", "space_group": "P-1", "property": "electric field gradients and quadrupole couplings", "method": {"name": "r²SCAN+rVV10", "program": "dft", "known_error": "In our tests on 74 crystals, none a known magnet or with a U, 83 quadrupole couplings lay typically 10% from the measured ones, but small ones can be far off, and in four salts with nearly degenerate d orbitals Fe's Mössbauer splittings were mostly 1.6 to 3 times too large."}, "notes": ["The gradients are for atoms at rest. Vzz is the tensor's principal value of largest size. A coupling is the size of eQVzz/h, for the isotope's tabulated quadrupole moment Q (Stone, IAEA, INDC(NDS)-0833, 2021). A site's number counts its element's sites in the structure's order.", "The gradients are those of the magnetic state, whose order, uneven filling of the orbitals or slight distortion can give a site a gradient or an asymmetry that the structure's symmetry forbids. Where it makes a site's atoms differ, the largest is given. An NQR line leaves out the hyperfine field of that order, which would split it.", "The remaining notes are on the crystal's structure and ground state.", "r²SCAN+rVV10 can give a metal moments that are too large, or that the real one lacks, and can choose the wrong order."], "caution": "Some of these results are doubtful; see the notes after them.", "values": {"sites": {"Fe1": {"Vzz_1e21_V_per_m2": -9.29, "asymmetry": 0.19}, "Fe2": {"Vzz_1e21_V_per_m2": -8.41, "asymmetry": 0.7}, "S": {"Vzz_1e21_V_per_m2": -5.13, "asymmetry": 0.24, "isotope": "33S", "quadrupole_coupling_size_MHz": 8.61, "highest_NQR_line_MHz": 4.35}, "O1": {"Vzz_1e21_V_per_m2": 12.7, "asymmetry": 0.39, "Vzz_axis": "towards a neighbouring O", "isotope": "17O", "quadrupole_coupling_size_MHz": 7.88, "highest_NQR_line_MHz": 2.3}, "O2": {"Vzz_1e21_V_per_m2": -6.18, "asymmetry": 0.65, "Vzz_axis": "at 89° to its shortest bond (to Fe)", "isotope": "17O", "quadrupole_coupling_size_MHz": 3.83, "highest_NQR_line_MHz": 1.07}, "O3": {"Vzz_1e21_V_per_m2": 12.7, "asymmetry": 0.38, "Vzz_axis": "towards a neighbouring O", "isotope": "17O", "quadrupole_coupling_size_MHz": 7.84, "highest_NQR_line_MHz": 2.29}, "O4": {"Vzz_1e21_V_per_m2": 13.6, "asymmetry": 0.32, "Vzz_axis": "towards a neighbouring S", "isotope": "17O", "quadrupole_coupling_size_MHz": 8.39, "highest_NQR_line_MHz": 2.47}, "O5": {"Vzz_1e21_V_per_m2": 13.4, "asymmetry": 0.34, "Vzz_axis": "towards a neighbouring S", "isotope": "17O", "quadrupole_coupling_size_MHz": 8.3, "highest_NQR_line_MHz": 2.44}, "O6": {"Vzz_1e21_V_per_m2": 14.1, "asymmetry": 0.47, "Vzz_axis": "towards a neighbouring S", "isotope": "17O", "quadrupole_coupling_size_MHz": 8.74, "highest_NQR_line_MHz": 2.52}, "O7": {"Vzz_1e21_V_per_m2": 11.5, "asymmetry": 0.1, "Vzz_axis": "towards a neighbouring S", "isotope": "17O", "quadrupole_coupling_size_MHz": 7.13, "highest_NQR_line_MHz": 2.13}}}, "structure": {"cell": {"a": 4.385, "b": 5.831, "c": 9.272, "alpha": 97.42, "beta": 91.23, "gamma": 90.45}, "sites": [["Fe", "1a", 0, 0, 0], ["Fe", "1c", 0, 0.5, 0], ["S", "2i", 0.4383, 0.2096, 0.8008], ["O", "2i", 0.0238, 0.2387, 0.4481], ["O", "2i", 0.1579, 0.2651, 0.0814], ["O", "2i", 0.2319, 0.3331, 0.399], ["O", "2i", 0.2501, 0.0052, 0.8322], ["O", "2i", 0.2507, 0.4244, 0.8284], ["O", "2i", 0.3052, 0.7642, 0.0849], ["O", "2i", 0.4513, 0.8248, 0.3432]], "relaxed_in": "r²SCAN+rVV10", "starting_structure": "a calculated one from the Alexandria database"}, "ground_state": {"method": "r²SCAN+rVV10", "program": "dft", "energy_above_hull_meV_per_atom": 101, "magnetic_order": "ferrimagnetic"}, "notes_on_the_results": {"notes": ["By Löwdin's projections, O4's p orbital along the axis of Vzz holds 1.44 electrons, and the two across it 1.76 each on average; O5's p orbital along the axis of Vzz holds 1.44 electrons, and the two across it 1.76 each on average; O6's p orbital along the axis of Vzz holds 1.46 electrons, and the two across it 1.80 each on average. These counts move charge from anions to cations, so they compare only between sites with like neighbours, and to about 0.03 electron. In our tests such counts followed large changes of a gradient, but not always those of about 10%.", "At Fe1, Fe2 and S, a coarser mesh of k-points may change the gradient by up to a quarter, or by 0.04 × 10²¹ V/m² where it is small.", "The remaining notes are on the crystal's structure and ground state.", "The crystal's relaxation began in space group P2_1/m with 18 atoms in the primitive cell, and didn't keep that symmetry.", "The crystal's O₂ or O₃ groups have unpaired electrons, which r²SCAN+rVV10 spreads into a band. The superoxides of K, Rb and Cs are really insulators (Kováčik et al., 2012, arXiv:1206.1423), and this crystal may well be one too."]}, "run_times": {"this_property": ["r²SCAN+rVV10 single point with electric field gradients, 2 runs (18 atoms, spin-polarised): 74 s (420 k-points) and 2.9 min (864 k-points) on 16 vCPUs (AMD EPYC).", "r²SCAN+rVV10 single point (18 atoms, 420 k-points, spin-polarised): 1.8 min on 16 vCPUs (AMD EPYC).", "Together these used 94 vCPU-minutes."]}}